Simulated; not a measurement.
{"formula": "C12H12CuN2O2S", "space_group": "P-1", "property": "effective masses", "method": {"name": "r²SCAN+rVV10 without spin–orbit coupling or phonons, as the bare bands' conductivity masses, averaged over each edge's carriers at 300 K", "program": "The DFT code and BoltzTraP2 26.3.1"}, "notes": ["A carrier's mass is the harmonic mean over directions.", "The distance to the next band is the least at one k-point, among the states within 0.1 eV of the edge.", "The moments are held in their order, which a real crystal may have lost at 300 K. Another order, even of nearly the same energy, can halve or double a heavy mass.", "Values are capped at 50 mₑ. A heavier mass is only rough, and the interpolation's noise can make it far too light.", "Coordinates of k are in the reciprocal axes of the conventional cell.", "The remaining notes are on the crystal's structure and ground state.", "r²SCAN binds monovalent Cu in oxides too weakly against divalent Cu and the metal, by about 0.1 eV for each Cu atom in our test against measurement. So it makes Cu₂O unstable against CuO and Cu, though the real one is stable.", "Without a U, the gap in r²SCAN+rVV10 of a compound with moments on an open d shell can be several times too narrow.", "r²SCAN+rVV10 can choose the wrong magnetic order, or give one to a crystal that really has none."], "caution": "Some of these results are doubtful; see the notes after them.", "structure": {"cell": {"a": 7.216, "b": 7.85, "c": 11.735, "alpha": 76.93, "beta": 71.49, "gamma": 80.91}, "sites": [["N", "2i", 0.1193, 0.0856, 0.2071], ["N", "2i", 0.2484, 0.7597, 0.6609], ["H", "2i", 0.0532, 0.4427, 0.8], ["H", "2i", 0.0605, 0.4602, 0.5981], ["H", "2i", 0.1316, 0.579, 0.9804], ["H", "2i", 0.2131, 0.3221, 0.2004], ["H", "2i", 0.2226, 0.3166, 0.5033], ["H", "2i", 0.2883, 0.3658, 0.6261], ["H", "2i", 0.3039, 0.8393, 0.8647], ["H", "2i", 0.3761, 0.8212, 0.3453], ["H", "2i", 0.3993, 0.3613, 0.9792], ["H", "2i", 0.4282, 1.046, 0.3109], ["H", "2i", 0.4033, 0.1321, 0.8629], ["H", "2i", 0.4577, 0.9073, 0.4465], ["Cu", "2i", 0.0423, 0.9213, 0.6202], ["C", "2i", 0.0211, 0.805, 0.2113], ["C", "2i", 0.0258, 0.6713, 0.1515], ["C", "2i", 0.1225, 0.9559, 0.1466], ["C", "2i", 0.1297, 0.6849, 0.0263], ["C", "2i", 0.1673, 0.3445, 0.5954], ["C", "2i", 0.2159, 0.2245, 0.1475], ["C", "2i", 0.2247, 0.9679, 0.0201], ["C", "2i", 0.2259, 0.8295, 0.9611], ["C", "2i", 0.3213, 0.2458, 0.0233], ["C", "2i", 0.3238, 0.1186, 0.9596], ["C", "2i", 0.3666, 0.9381, 0.3843], ["C", "2i", 0.3717, 0.6582, 0.6897], ["O", "2i", 0.0742, 0.1924, 0.67], ["O", "2i", 0.1723, 0.9892, 0.448], ["S", "2i", 0.46, 0.4823, 0.2701]], "relaxed_in": "r²SCAN+rVV10", "starting_structure": "a measured one from the Crystallography Open Database"}, "values": {"electron_mass_mₑ": "over 50", "electron_masses_by_direction_mₑ": {"at 18° from [10−1]": "over 50", "at 10° from [101]": "over 50", "normal to the ac plane": "over 50"}, "electron_density_of_states_mass_mₑ": 18, "effective_density_of_conduction_states_at_300_K_per_cm3": 1.9e+21, "conduction_bottom_at": "zone-boundary point k = (0.5, 0.5, 0.5)", "distance_to_the_next_conduction_band_of_its_spin_eV": 0.4, "hole_mass_mₑ": 30, "hole_masses_by_direction_mₑ": {"at 20° from [1−10]": 20, "along [10−1]": 26, "at 12° from [110]": "over 50"}, "hole_density_of_states_mass_mₑ": 13, "effective_density_of_valence_states_at_300_K_per_cm3": 1.2e+21, "valence_top_at": "zone-boundary point k = (0.5, 0, 0)", "distance_to_the_next_valence_band_of_its_spin_eV": 0.13}, "ground_state": {"method": "r²SCAN+rVV10", "program": "dft", "energy_above_hull_meV_per_atom": 250, "magnetic_order": "antiferromagnetic"}, "notes_on_the_results": {"notes": ["The conduction band comes within 0.02 eV of its bottom at the zone-boundary point k = (0.5, 0, 0.5) too.", "Electrons, whose edge lies at the zone-boundary point k = (0.5, 0.5, 0.5): 92 mₑ at 18° from [10−1], 140 at 10° from [101] and 2300 normal to the ac plane, with a harmonic mean of 160. Their band comes within 0.02 eV of that edge at the zone-boundary point k = (0.5, 0, 0.5), where the gap counts as direct. Their density-of-states mass, with all bands and valleys, is 18.0 mₑ. At the edge's own wavevector, the next band of its spin lies 0.74 eV higher. Among the states within 0.1 eV of the edge, that vertical distance falls to about 0.40 eV.", "The valence band comes within 0.02 eV of its top at the zone-boundary point k = (0.5, 0, 0.5) too.", "Holes, whose edge lies at the zone-boundary point k = (0.5, 0, 0): 19.5 mₑ at 20° from [1−10], 25.9 along [10−1] and 110 at 12° from [110], with a harmonic mean of 30.2. Their band comes within 0.02 eV of that edge at the zone-boundary point k = (0.5, 0, 0.5), where the gap counts as direct. Their density-of-states mass, with all bands and valleys, is 13.4 mₑ. At the edge's own wavevector, the next band of its spin lies 0.23 eV lower. Among the states within 0.1 eV of the edge, that vertical distance falls to about 0.13 eV.", "HSE06 puts the conduction bottom at zone-boundary point k = (0, 0, 0.5), so the electrons' masses may differ from these.", "HSE06 puts the valence top at zone-boundary point k = (0, 0.5, 0.5), so the holes' masses may differ from these.", "The gap of these bands, 1.81 eV, is well under HSE06's, 3.20, but HSE06 can overstate the gaps of such compounds, so either may be the nearer.", "The remaining notes are on the crystal's structure and ground state.", "Its volume ends 7% smaller than in the measured structure from which it began. The calculation leaves out thermal and zero-point expansion."], "on_the_method": {"known_error": "We have no test on magnets or on crystals of molecules or on bands as narrow as its electrons' and holes', whose masses depend strongly on the functional, and whose real carriers often hop as small polarons."}}, "run_times": {"this_property": ["r²SCAN+rVV10 single point with band energies, 5 runs (60 atoms, 75 k-points, spin-polarised): from 2.3 min (bands at 58 k-points) to 3.3 min (bands at 84 k-points) on 16 vCPUs, summing to 14 min.", "BoltzTraP2, band interpolation and Boltzmann transport (60 atoms, 18 bands, 110 irreducible k-points): 5 s on 4 vCPUs (Intel Xeon).", "Together these used 3.6 vCPU-hours."]}}